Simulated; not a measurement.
{"formula": "Sn3GeO5", "space_group": "P2_1", "property": "a calculation that gave no result", "of": {"calculation": "a search for hops corrected by DFT", "settings": {"ion": "Sn", "by": "interstitial", "directions": 3}}, "method": {"name": "a search for hops corrected by DFT, for the crystal as relaxed in r²SCAN", "program": "UPET 0.3.1, and the DFT code"}, "notes": ["The remaining notes are on the crystal's structure and ground state.", "The gap in r²SCAN is typically 20 to 30% too narrow, by our tests."], "structure": {"cell": {"a": 5.392, "b": 10.031, "c": 5.498, "beta": 93.49}, "sites": [["Sn", "2a", 0.0002, 0, 0.0042], ["Sn", "2a", 0.0592, 0.7475, 0.5074], ["Sn", "2a", 0.4724, 0.2474, 0.0554], ["Ge", "2a", 0.4535, 0.0237, 0.5594], ["O", "2a", 0.1711, 0.6674, 0.8574], ["O", "2a", 0.2388, 0.5762, 0.3614], ["O", "2a", 0.2818, 0.0888, 0.799], ["O", "2a", 0.3212, 0.094, 0.2869], ["O", "2a", 0.4235, 0.8492, 0.5583]], "relaxed_in": "r²SCAN", "starting_structure": "a calculated one from the Open Quantum Materials Database"}, "ground_state": {"method": "r²SCAN", "program": "dft", "energy_above_hull_meV_per_atom": 90, "magnetic_order": "none"}, "notes_on_the_results": {"notes": ["No barrier is given for interstitial Sn in all three directions, since DFT didn't settle the saddle in 10 steps from the learned potential's structure. The search ran in the learned potential PET-OMat, in a supercell of 72 atoms that repeats every 11.0 Å, with the crystal's lattice held. The interstitial is made by adding Sn²⁺, against a uniform background charge. As the potential relaxes it in this supercell, without DFT, the interstitial can rest in several forms. Form A is a pair of Sn atoms 2.89 Å apart that share one Sn2 site. Form B, which is 0.46 eV higher, is at (0.30, 0.86, 0.24), with 2 O at 2.15 to 2.27 Å, 1 more O at 2.90 Å, 1 Ge at 2.92 Å and 3 Sn at 2.88 to 2.94 Å. Form C, which is 0.64 eV higher, is at (0.31, 0.35, 0.71), with 2 O at 2.30 to 2.34 Å, 2 Ge at 2.91 to 3.37 Å and 3 Sn at 2.86 to 3.01 Å. Form D, which is 0.67 eV higher, is a pair of Sn atoms 2.85 Å apart that share one Sn1 site. In r²SCAN, form A is the lowest, and form B is 0.22 eV higher, form C is 0.41 eV higher and form D is 0.57 eV higher. Energies are counted from the interstitial's lowest form, and the potential's values, in the same supercell, are in brackets. Those values, all of the potential's other figures below and the lengths of the hops come from structures that the potential relaxed and DFT didn't. The interstitial's hops calculated in r²SCAN are one from form B to form D, of 1.17 Å in the ac plane, with its saddle at 0.90 eV (0.67); one from form B to form C, of 3.30 Å, at 0.91 eV (0.89); one from form C to form D, in which 3 atoms move together, by 3.01, 2.30 and 1.89 Å, at 1.83 eV (1.05); one from form A to form C, in which 3 atoms move together, by 2.89, 2.82 and 1.25 Å, at 1.95 eV (0.88). DFT's steps broke off before they had settled the saddle at 0.90 eV, the saddle at 1.95 eV and the saddle at 1.83 eV, so each of those energies is only the last step's, and is no result. The potential's own energies, on structures that it relaxed and DFT didn't, give 1.05 eV in this supercell. DFT has no energy for the saddle that limits the path, so none of its figures counts as a value. Within one search, any second potential only recalculates the energies, with no atom moved, and its figures aren't given here."]}, "run_times": {"this_calculation": ["The learned potential PET-MAD, relaxations and nudged elastic bands for an interstitial's hops, then single points of the smaller cell in PET-OMat (73 atoms, at least 14 paths, minima and saddles relaxed again with 289 atoms): 2.0 h on 16 vCPUs (Intel Xeon).", "The learned potential PET-OMat, relaxations and nudged elastic bands for an interstitial's hops, then single points of the smaller cell in PET-MAD (73 atoms, at least 33 paths, minima and saddles relaxed again with 289 atoms): 2.1 h on 16 vCPUs (Intel Xeon).", "The learned potential PET-OMat, finite-difference Hessian to precondition DFT's steps, 8 runs (73 atoms): 68 to 72 s each on 4 vCPUs (AMD EPYC), summing to 9.3 min.", "r²SCAN single point, 52 runs (73 atoms, 1 k-point, charged cell): 33 to 53 s each on 4 vCPUs (Intel Xeon), summing to 39 min.", "Together these used 69 vCPU-hours."]}}